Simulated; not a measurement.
{"formula": "Ti3Mn3Ge2Si", "space_group": "P-62m", "property": "magnetocrystalline anisotropy and orbital moments", "method": {"name": "r²SCAN with spin–orbit coupling, in the projected form, by second variation, summed by tetrahedra, without the spins' canting", "program": "dft", "known_error": "On 20 ferromagnetic metals in our tests, given their measured structures and orders, it had the measured easy direction for 16 and the anisotropy constant within a factor of two for 10, but another order can reverse its sign. r²SCAN has no unique form for spins that can tilt. On 60 random magnets with small cells, in the DFT code but with smearing, older PAW data and coarser k-meshes, the spin–orbit part in its multicollinear form, which we trust less, differed from the projected form's by a median of 21%, and had the other sign for 6."}, "notes": ["These values belong to the calculated collinear order, which may well not be the real one, and another order would have others.", "The anisotropy is for 0 K, and includes the dipolar energy. We haven't tested the orbital moments against measurements.", "The remaining notes are on the crystal's structure and ground state.", "r²SCAN can give a metal moments that are too large, or that the real one lacks, and can choose the wrong order.", "r²SCAN's large moments on Mn made several metals' volumes over 5% too large in our tests."], "caution": "Some of these results are doubtful; see the notes after them.", "structure": {"cell": {"a": 6.546, "c": 3.599}, "sites": [["Ti", "3f", 0.41, 0, 0], ["Mn", "3g", 0.7542, 0, 0.5], ["Ge", "2d", "1/3", "2/3", 0.5], ["Si", "1a", 0, 0, 0]], "relaxed_in": "r²SCAN", "starting_structure": "a calculated one from the Open Quantum Materials Database"}, "values": {"anisotropy_constant_MJ_per_m3": -0.0059, "anisotropy_energy_meV_per_magnetic_atom": -0.0016, "easy_plane_at_right_angles_to": "c", "direction_is_clear_of_the_k_point_error": false, "spin_magnetisation_T": 0.66, "orbital_moments_μB": {"spins along c": {"Ti": -0.013, "Mn": 0.01, "Si": 0.0}, "spins along a": {"Ti": -0.013, "Mn": 0.01, "Si": -0.003}}}, "ground_state": {"method": "r²SCAN", "program": "dft", "energy_above_hull_meV_per_atom": 0, "magnetic_order": "ferrimagnetic"}, "notes_on_the_results": {"notes": ["Spin–orbit coupling is added to the collinear state by second variation. In r²SCAN the spin moments within atomic spheres are Ti −0.60, Mn 3.23, Si −0.08 μB. The magnetic atoms are taken to be those of Mn.", "The spins come out lying in the plane at right angles to c. Along c they cost 0.0016 meV per magnetic atom more, so K = −0.0059 MJ/m³, to within about 0.0070 from the k-points and how they are summed. K is too near its error, so which direction is easier isn't settled.", "In meV per magnetic atom, the energy along a less that along c is made of +0.0192 from spin–orbit coupling in second variation with smearing, −0.0039 from removing the smearing and −0.0170 from the dipolar fields between the atoms (without a sample's shape). Half the change in each element's spin–orbit energy is Ti −0.0079, Mn +0.0247, Ge −0.0013, Si +0.0028. That splits what two elements cause together equally between them, and would add up to the first part if second order were exact.", "Orbital moments are means over a site's atoms, projected on orthogonalised (Löwdin) atomic orbitals, in second variation, and positive where parallel to the atom's spin.", "The anisotropy field 2|K|/M would be 0.0224 T, but no field, magnetic hardness or energy product is given as a value, since K's sign isn't settled.", "The dipolar part is summed over the spin density of the run without spin–orbit coupling. It leaves out each atom's field on itself, taking an atom to be all the points that lie nearest to it. With touching spheres as the atoms, it would be −0.0169 meV per magnetic atom, in place of −0.0170.", "In its projected form, r²SCAN sees the spin density only along the direction that is being tested, so a tilt of the spins away from that direction has no exchange field. Symmetry lets the spins cant when they lie along some of these directions. The projected form leaves out the energy of that canting, which can exceed the whole anisotropy, and reverse its sign.", "The finest k-mesh has 3,168 points. The directions' energies are summed on it by tetrahedra, which have no smearing but converge more slowly with the k-mesh. The density, the spin and orbital moments and the elements' shares have a Gaussian smearing of 0.1 eV. The PAW data and the cutoff, of 528 eV, are the defaults of the DFT code."]}, "run_times": {"this_property": ["r²SCAN single point (9 atoms, 396 k-points, spin-polarised): 24 s on 4 vCPUs (Intel Xeon).", "NumPy and SciPy, dipolar sum over the spin density: 4 s on 4 vCPUs (Intel Xeon).", "r²SCAN single point with force-theorem magnetic anisotropy, continued from the converged state (9 atoms, 396 k-points, 3,168-point k-mesh for the non-self-consistent bands, spin-polarised): 3.6 min on 4 vCPUs (Intel Xeon).", "Together these used 16 vCPU-minutes."]}}